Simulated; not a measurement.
{"formula": "SrZrTeO6", "space_group": "P312", "property": "elastic stiffness", "method": {"name": "r²SCAN, from the stresses under strains of about 1% with the atoms relaxed, at 0 K", "program": "dft", "known_error": "In our tests of r²SCAN on semiconductors and insulators without moments, the bulk modulus was typically 6% from the measured one (167 crystals), and the shear modulus 4%, mostly too high (57)."}, "notes": ["The constants are the independent ones, in Voigt's notation, with x along a and y in the plane of a and b.", "The first three moduli are a polycrystal's, as Hill's means of Reuss's and Voigt's bounds, and they give the sound speeds and the Debye temperature. The hydrostatic bulk modulus is a single crystal's, in the limit of zero pressure. The minimum conductivity is Cahill's estimate of what vibrations alone would carry in the same solid fully disordered, at high temperature, and isn't the crystal's.", "An elastically stable crystal can still have unstable vibrations.", "The values leave out spin–orbit coupling.", "The remaining notes are on the crystal's structure and ground state.", "The gap in r²SCAN is typically 20 to 30% too narrow, by our tests."], "structure": {"cell": {"a": 5.414, "c": 5.272}, "sites": [["Sr", "1a", 0, 0, 0], ["Zr", "1d", "1/3", "2/3", 0.5], ["Te", "1f", "2/3", "1/3", 0.5], ["O", "6l", 0.3885, 0.0238, 0.7062]], "relaxed_in": "r²SCAN", "starting_structure": "a calculated one, made by putting other elements into a structure from the Materials Project or the Crystallography Open Database and relaxing it with the learned potential PET-OMat"}, "values": {"bulk_modulus_GPa": 95.2, "shear_modulus_GPa": 44.0, "young_modulus_GPa": 114, "poisson_ratio": 0.3, "elastically_stable": true, "elastic_constants_GPa": {"C11": 219, "C12": 113, "C13": 51.9, "C33": 94.7, "C44": 38.9, "C15": -13.3}, "density_g_per_cm3": 4.99, "hydrostatic_bulk_modulus_GPa": 83.1, "bulk_modulus_bounds_GPa": [83.1, 107], "shear_modulus_bounds_GPa": [40.9, 47.2], "universal_anisotropy_index": 1.1, "bulk_over_shear_modulus": 2.16, "young_moduli_along_x_y_z_GPa": [143, 143, 78.5], "linear_compressibilities_along_x_y_z_per_TPa": [1.65, 1.65, 8.76], "longitudinal_sound_speed_km_per_s": 5.55, "transverse_sound_speed_km_per_s": 2.97, "mean_sound_speed_km_per_s": 3.32, "debye_temperature_K": 402, "minimum_lattice_thermal_conductivity_W_per_m_K": 1.1}, "ground_state": {"method": "r²SCAN", "program": "dft", "energy_above_hull_meV_per_atom": 25, "magnetic_order": "none"}, "run_times": {"this_property": ["r²SCAN relaxation in a fixed cell for the elastic constants, 5 runs (9 atoms, 150 k-points): from 9 s (1 step) to 39 s (5 steps) on 4 vCPUs, summing to 1.9 min."]}}